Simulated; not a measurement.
{"formula": "Ga4AsP3", "space_group": "P-43m", "property": "Seebeck coefficient against doping and temperature", "of": {"carriers": "holes"}, "method": {"name": "Boltzmann equation at a constant relaxation time, on r²SCAN's bands with spin–orbit coupling", "program": "The DFT code and BoltzTraP2 26.3.1"}, "notes": ["BoltzTraP2 interpolated the bands from 157 k-points that symmetry leaves distinct, and misses further points near the edges by about 1 meV.", "Each mass is that of one parabolic band with as many holes and the same conductivity or Seebeck coefficient.", "While one sign of carrier conducts, the coefficient depends on how the relaxation time changes with energy, and not on its length. The second set of values has scattering in proportion to the density of states, which in doped crystals missed measurements by more, nearly always falling short, and sometimes had the wrong sign.", "Doping only moves the Fermi level in the static crystal's bands, which is crude at 10²¹ per cm³. Phonon drag and polarons are left out, and whether the crystal can be so doped or so heated isn't calculated.", "The remaining notes are on the crystal's structure and ground state.", "The gap in r²SCAN is typically 20 to 30% too narrow, by our tests."], "caution": "Some of these results are doubtful; see the notes after them.", "structure": {"cell": {"a": 5.505}, "sites": [["Ga", "4e", 0.2542, 0.2542, 0.2542], ["As", "1a", 0, 0, 0], ["P", "3c", 0, 0.5, 0.5]], "relaxed_in": "r²SCAN", "starting_structure": "an ordered model of a disordered alloy, made by putting other elements into a structure from the Materials Project or the Crystallography Open Database and relaxing it with the learned potential PET-OMat"}, "values": {"net_doping_per_cm3": [1e+18, 1e+19, 1e+20, 1e+21], "seebeck_coefficient_microvolt_per_K": {"300 K": [477, 286, 131, 42], "600 K": [599, 402, 219, 81], "900 K": [665, 468, 276, 114]}, "seebeck_coefficient_with_scattering_by_density_of_states_microvolt_per_K": {"300 K": [396, 208, 74, 24], "600 K": [513, 318, 148, 49], "900 K": [584, 388, 204, 72]}, "conductivity_over_relaxation_time_1e18_per_ohm_m_s": {"300 K": [0.061, 0.6, 5.8, 58], "600 K": [0.058, 0.58, 5.8, 57], "900 K": [0.058, 0.57, 5.7, 56]}, "undoped_seebeck_coefficient_microvolt_per_K": {"900 K": 32}, "undoped_seebeck_coefficient_with_scattering_by_density_of_states_microvolt_per_K": {"900 K": -408}, "undoped_conductivity_over_relaxation_time_1e18_per_ohm_m_s": {"900 K": 0.00049}, "undoped_carriers_of_each_sign_per_cm3": {"900 K": 4300000000000000.0}, "fermi_level_below_the_valence_band_top_eV": {"300 K": [-0.07, -0.01, 0.08, 0.31], "600 K": [-0.21, -0.09, 0.05, 0.3], "900 K": [-0.38, -0.2, 0.0, 0.28]}, "conductivity_mass_in_electron_masses": {"300 K": [0.46, 0.47, 0.49, 0.49], "600 K": [0.48, 0.48, 0.49, 0.49], "900 K": [0.49, 0.49, 0.49, 0.5]}, "seebeck_mass_in_electron_masses": {"300 K": [0.88, 0.91, 1.1, 1.4], "600 K": [1.1, 1.1, 1.2, 1.4], "900 K": [1.3, 1.3, 1.3, 1.4]}, "highest_power_factor_over_relaxation_time_1e10_W_per_m_K2_s": {"300 K": 12, "600 K": 39, "900 K": 74}, "doping_at_that_power_factor_per_cm3": {"300 K": 4e+20, "600 K": 6e+20, "900 K": 9e+20}, "seebeck_coefficient_at_that_power_factor_microvolt_per_K": {"300 K": 69, "600 K": 108, "900 K": 121}, "with_a_coefficient_of_at_least_100_microvolt_per_K": {"highest_power_factor_over_relaxation_time_1e10_W_per_m_K2_s": {"300 K": 11}, "doping_at_that_power_factor_per_cm3": {"300 K": 2e+20}, "seebeck_coefficient_at_that_power_factor_microvolt_per_K": {"300 K": 100}}, "gap_of_these_bands_eV": 1.52}, "ground_state": {"method": "r²SCAN", "program": "dft", "energy_above_hull_meV_per_atom": 6, "magnetic_order": "none"}, "notes_on_the_results": {"notes": ["The bands have a gap of 1.52 eV, against a gap of 1.57 eV without spin–orbit coupling.", "Within 0.3 eV of their top, the valence bands have maxima at Γ (one valley, shared by 2 bands) and at Γ (one valley, 0.15 eV lower).", "The undoped values hang on the gap, and the coefficient above all on the assumption that electrons and holes have the same relaxation time. At 900 K the two sets disagree even in its sign, so the bands alone don't settle it. At 900 K they hold only for a perfect crystal, since a real one's defects can outnumber so few carriers. At 300 and 600 K the gap is too wide for the sums to give them.", "The highest power factor is sought among the dopings of 10¹⁷ to 10²¹ per cm³ that give the coefficient the carriers' own sign, and leave the Fermi level within 0.5 eV of the gap. At 300 K its coefficient is under 100 μV/K in size, so the carriers' own conduction of heat would leave a poor thermoelectric."], "on_the_method": {"known_error": "In our only tests with gaps over 1 eV in r²SCAN, on three oxides and TiCoSb, whose gaps reach 2.2 eV, it fell short of all 14 measured coefficients, typically by a third."}}, "run_times": {"this_property": ["r²SCAN+SOC single point with band energies, 2 runs (8 atoms, 54 k-points): 18 s (bands at 16 k-points) and 24 s (bands at 19 k-points) on 4 vCPUs (AMD EPYC).", "r²SCAN+SOC single point with band energies, 2 runs (8 atoms, 54 k-points): 18 s (bands at 74 k-points) and 19 s (bands at 80 k-points) on 16 vCPUs (AMD EPYC).", "BoltzTraP2, band interpolation and Boltzmann transport (8 atoms, 20 bands, 157 irreducible k-points): 18 s on 4 vCPUs (AMD EPYC).", "BoltzTraP2, band interpolation and search for valleys (8 atoms, 20 bands, 157 irreducible k-points): 18 s on 4 vCPUs (AMD EPYC).", "Together these used 15 vCPU-minutes."]}}